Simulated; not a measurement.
{"formula": "Nb6MoRu3", "space_group": "P2_1/m", "property": "plasma frequency and Fermi velocity", "method": {"name": "r²SCAN", "program": "The DFT code and BoltzTraP2 26.3.1", "known_error": "In our tests on 28 metals, its plasma frequencies missed the measured ones by 13% in the median and were mostly too high, most of all in the magnets Fe and FeSn, at 1.7 and 2.6 times the measured."}, "notes": ["BoltzTraP2 interpolated the bands from 3556 irreducible k-points. The sums over the Fermi surface are at 300 K, without spin–orbit coupling. The plasma frequency is Drude's, unscreened. All electrons are taken to have one mean free path λ, which isn't calculated. Correlations that make electrons heavier are left out."], "structure": {"cell": {"a": 7.827, "b": 4.508, "c": 9.612, "beta": 105.78}, "sites": [["Nb", "2e", 0.0496, 0.25, 0.3995], ["Nb", "2e", 0.2532, 0.25, 0.0003], ["Nb", "2e", 0.3476, 0.25, 0.3039], ["Nb", "2e", 0.4489, 0.25, 0.6012], ["Nb", "2e", 0.6488, 0.25, 0.1989], ["Nb", "2e", 0.8496, 0.25, 0.8011], ["Mo", "2e", 0.5489, 0.25, 0.8985], ["Ru", "2e", 0.145, 0.25, 0.6991], ["Ru", "2e", 0.7578, 0.25, 0.4969], ["Ru", "2e", 0.9492, 0.25, 0.101]], "relaxed_in": "r²SCAN", "starting_structure": "a calculated one from the Alexandria database"}, "values": {"plasma_frequency_eV": 3.68, "rms_fermi_velocity_1e5_m_per_s": 4.63, "resistivity_times_mean_free_path_1e-16_ohm_m2": 18.2, "lowest_plasma_frequency_eV": 3.39, "highest_plasma_frequency_eV": 3.93, "resistivity_times_mean_free_path_along_best_axis_1e-16_ohm_m2": 15.5, "resistivity_times_mean_free_path_along_worst_axis_1e-16_ohm_m2": 22.3}, "ground_state": {"method": "r²SCAN", "program": "dft", "energy_above_hull_meV_per_atom": 12, "magnetic_order": "none"}, "notes_on_the_results": {"notes": ["The plasma frequency is 3.93 eV along c, 3.72 along b and 3.39 normal to the bc plane, with a root mean square of 3.68. On their own k-mesh, these sums have 0.40 states per eV and atom at the Fermi level.", "The resistivity times λ is 15.5 × 10⁻¹⁶ Ω m² along c, 18.0 along b and 22.3 normal to the bc plane, with a harmonic mean of 18.2."]}, "run_times": {"this_property": ["r²SCAN single point with band energies, 15 runs (20 atoms, 140 k-points): from 19 s (bands at 189 k-points) to 2.1 min (bands at 320 k-points) on 16 vCPUs, summing to 20 min.", "BoltzTraP2, band interpolation and Boltzmann transport, 4 runs (20 atoms): from 4 s (10 bands, 66 irreducible k-points) to 13 s (11 bands, 1,280 irreducible k-points) on 4 vCPUs (AMD EPYC), summing to 27 s.", "BoltzTraP2, band interpolation and Boltzmann transport (20 atoms, 11 bands, 3,556 irreducible k-points): 32 s on 32 vCPUs (AMD EPYC).", "Together these used 5.7 vCPU-hours."]}}